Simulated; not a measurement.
{"formula": "Ti3Pd2Sn3", "space_group": "P-62m", "property": "relaxed structure and formation energy", "method": {"name": "r²SCAN", "program": "dft", "known_error": "On alloys and other crystals with few anions or none in our tests, it missed measured formation enthalpies by 0.05 eV per atom and volumes by 1.5% on average. Its competing phases and elements may have used any of our builds. Put on one zero, their energies agreed within 0.13 meV per atom in nine of ten, but about one magnetic run in fifty ended in another state."}, "notes": ["A learned potential took the relaxation's first steps, and DFT finished it. No distortion of lower symmetry was looked for, except any that an order of spins or orbitals brings, so the crystal may be unstable against one.", "The values with spin–orbit coupling rest on a further run, with no atom moved and the spins started along c. All the others leave it out.", "The hull is built from a list of measured and predicted phases of these elements, in the same method. Most of those were relaxed by a learned potential and then loosely by DFT, which in a few left the potential's cell as it was.", "In our tests the cohesive energies of 22 transition metals missed by 0.4 eV per atom on average, and a compound carries its elements' errors in proportion.", "The states at the Fermi level are averaged over about 0.1 eV.", "The formation energy is relative to ω-Ti (lower in r²SCAN than its usual form), fcc Pd (ferromagnetic in r²SCAN, unlike the real metal; the moments lower that metal by about 10 meV per Pd atom) and grey Sn.", "Our list of phases has no other structure of this formula, so none was compared.", "r²SCAN puts grey tin, the reference for Sn, about 0.1 eV per atom too far below white tin, the metal (against the real difference in Mehl et al., arXiv:2010.07168). So a metal's formation energy can be about 0.1 eV too high for each Sn atom, as our fit to measured intermetallics also finds, with a wide scatter. That changes its energy above the hull only where elemental Sn is a competing phase."], "caution": "Some of these results are doubtful; see the notes after them.", "structure": {"cell": {"a": 7.498, "c": 3.014}, "sites": [["Ti", "3f", 0.3737, 0, 0], ["Pd", "2d", "1/3", "2/3", 0.5], ["Sn", "3g", 0.7373, 0, 0.5]], "relaxed_in": "r²SCAN", "before_relaxation": {"source": "a calculated one from the Alexandria database", "space_group": "P-62m", "cell": {"a": 7.527, "c": 3.029}, "sites": [["Ti", "3f", 0.3751, 0, 0], ["Pd", "2d", "1/3", "2/3", 0.5], ["Sn", "3g", 0.7402, 0, 0.5]]}}, "values": {"formation_energy_eV_per_atom": -0.458, "energy_above_hull_meV_per_atom": 110, "cohesive_energy_eV_per_atom": 4.46, "band_gap_eV": 0.0, "states_at_fermi_level_per_eV_per_atom": 0.51, "unenhanced_sommerfeld_coefficient_mJ_per_K2_per_mol_of_atoms": 1.2, "density_g_per_cm3": 8.06, "volume_Å3_per_atom": 18.34, "magnetic_order": "antiferromagnetic", "kind_of_order_is_decided_in_this_method": true, "net_moment_μB_per_formula_unit": 0.0, "formation_energy_with_spin_orbit_eV_per_atom": -0.457, "band_gap_with_spin_orbit_eV": 0.0, "states_at_fermi_level_with_spin_orbit_per_eV_per_atom": 0.51, "dimensions_of_bonding": 3, "is_polar": false, "nearest_neighbours_Å": {"Pd–Sn": 2.8, "Ti–Pd": 2.8}, "neighbours": {"Ti": "4 Pd at 2.80 Å, 6 Sn (4 at 2.91 and 2 at 3.11 Å) and 2 Ti at 3.01 Å", "Pd": "3 Sn at 2.80 Å, 6 Ti at 2.80 Å and 2 Pd at 3.01 Å", "Sn": "2 Pd at 2.80 Å, 6 Ti (4 at 2.91 and 2 at 3.11 Å) and 4 Sn (2 at 3.01 and 2 at 3.41 Å)"}, "lowest_mixture_of_other_formulas": [{"formula": "TiPdSn", "space_group": "F-43m", "share_of_atoms": 0.75, "formation_energy_eV_per_atom": -0.635, "structure_is_from": "the Materials Project"}, {"formula": "Ti6Sn5", "space_group": "P6_3/mmc", "share_of_atoms": 0.172, "formation_energy_eV_per_atom": -0.397, "structure_is_from": "the Materials Project"}, {"formula": "Ti2Sn3", "space_group": "Cmce", "share_of_atoms": 0.078, "formation_energy_eV_per_atom": -0.303, "structure_is_from": "the Materials Project"}], "energy_above_that_mixture_meV_per_atom": 110}, "notes_on_the_results": {"notes": ["DFT often gives a metal weak moments that the real one lacks, so this one's may not be real."]}, "run_times": {"relaxation_and_ground_state": ["The learned potential PET-MAD, first guess at the structure, which DFT may not use (8 atoms): 14 s on 4 vCPUs (AMD EPYC).", "r²SCAN single point, 8 runs: from 8 s (8 atoms, 300 k-points, light settings) to 47 s (16 atoms, 150 k-points, spin-polarised, light settings) on 4 vCPUs (AMD EPYC), summing to 3.4 min.", "r²SCAN single point, 4 runs (16 atoms, spin-polarised): from 24 s (216 k-points, light settings) to 49 s (384 k-points) on 16 vCPUs (AMD EPYC), summing to 2.0 min.", "r²SCAN relaxation (8 atoms, 300 k-points, spin-polarised, 6 steps): 15 s on 16 vCPUs (AMD EPYC).", "r²SCAN single point with band energies (16 atoms, 384 k-points, bands at 167 k-points, spin-polarised): 71 s on 16 vCPUs (AMD EPYC).", "r²SCAN single point with density of states (16 atoms, 72 k-points, 576-point k-mesh for the density of states, spin-polarised): 38 s on 16 vCPUs (AMD EPYC).", "r²SCAN+SOC single point with density of states (16 atoms, 72 k-points, 576-point k-mesh for the density of states): 95 s on 16 vCPUs (AMD EPYC).", "Together these used 1.8 vCPU-hours."]}}